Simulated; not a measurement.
{"formula": "NaSnGeCl5", "space_group": "C2/c", "property": "point defect", "of": {"defect": "Cl vacancy", "site": ["Cl", "4e", 0, 0.8158, 0.25]}, "method": {"name": "r²SCAN+rVV10 supercell at one k-point, searched from several starting structures in PBEsol, corrected for its size, and set against HSE06's band edges", "program": "VASP 6.6.1, with our DFT code for the band edges and the permittivity, and pydefect 0.10.1 for the correction", "known_error": "Seven anion vacancies' levels were 0.6 eV from measured ones on average; formation energies were 0.5 eV off for Schottky and Frenkel pairs, nearly all in halides, and a like calculation of neutral oxygen vacancies was 0.8 eV off."}, "notes": ["The remaining notes are on the crystal's structure and ground state.", "The gap of a halide in r²SCAN+rVV10 is typically 25 to 35% too narrow, by our tests."], "caution": "Some of these results are doubtful; see the notes after them.", "structure": {"cell": {"a": 9.75, "b": 11, "c": 8.993, "beta": 112.33}, "sites": [["Na", "4c", 0.25, 0.25, 0], ["Sn", "4e", 0, 0.0423, 0.25], ["Ge", "4e", 0, 0.4873, 0.25], ["Cl", "4e", 0, 0.8158, 0.25], ["Cl", "8f", 0.017, 0.3416, 0.0734], ["Cl", "8f", 0.1989, 0.0082, 0.0823]], "relaxed_in": "r²SCAN+rVV10", "starting_structure": "a calculated one from the Alexandria database"}, "values": {"stable_charges": null, "transition_levels": null, "formation_energy_with_fermi_level_at_valence_band_top_eV": null, "formation_energy_with_fermi_level_in_mid_gap_eV": null}, "ground_state": {"method": "r²SCAN+rVV10", "program": "our DFT code", "energy_above_hull_meV_per_atom": 55, "magnetic_order": "none"}, "notes_on_the_results": {"notes": ["By its imaginary polar vibration the perfect crystal would distort at 0 K, and these numbers are for the undistorted form.", "Charges from +1 to −1 were calculated, in a supercell of 48 atoms whose images lie 10.5 Å apart. There, at one mean-value k-point, away from Γ, VASP relaxed nine defect structures with PBEsol, and then, with r²SCAN+rVV10, the best at each charge that the defect held. A relaxation stops, often at its first step in the second functional, once it is predicted to gain under 4 meV more in the first or 8 meV in the second, and that gain is counted. One that runs out of steps may have up to 50 meV left. The size correction (after Kumagai and Oba) uses a static permittivity taken as 6 to over 200 by axis. In our DFT code's perturbation theory with r²SCAN a polar vibration is imaginary, at 73i cm⁻¹, so the crystal has no static permittivity of its own, and that vibration is taken as real and very soft. Of two sites it is on the one that is lowest at a charge of +1, by 0.12 eV in PBEsol. Its other charges were started only there, and on another site its levels may differ.", "The band edges are HSE06's, by our DFT code, 3.3 eV apart. Aligned by the mean electrostatic potential, HSE06's valence-band top lies 0.32 eV below r²SCAN+rVV10's, and its conduction-band bottom 0.29 eV above r²SCAN+rVV10's, whose gap is 2.72 eV with the supercell's settings. These values leave out spin–orbit coupling, which narrows the ground state's gap by 0.03 eV. Unless it is said below, a deep level stays put while those edges move, so its depth changes by that edge's shift.", "The defect's levels aren't settled, since at a charge of 0 the whole cell rearranged. Started from the same rearrangement, the perfect supercell falls by 0.12 eV in PBEsol, so at the search's rough settings the crystal itself isn't stable.", "The study goes on without counting those runs of the defect, so none of the numbers below is settled. Started from the distortion around one of the defect's states, the perfect supercell falls by 0.13 eV in PBEsol, and each state's energy may hold a gain of that kind. As the Fermi level rises through the gap, the defect's charge goes from +1 to 0, then −1. (+1/0) lies 2.71 eV above the valence-band top and 0.62 eV below the conduction-band bottom. (0/−1) lies 3.32 eV above the valence-band top and 0.00 eV below the conduction-band bottom.", "At a charge of +1, its nearest Sn (at first 2.49 Å away) moves about 0.75 Å outwards, and its 2 nearest Na (at first 2.71 Å away) move about 0.05 Å outwards. At a charge of 0, with one unpaired electron and 87% of the atoms' spin on one Sn, its nearest Sn (at first 2.49 Å away) moves about 0.4 Å inwards, and its 2 nearest Na (at first 2.71 Å away) move by up to 0.2 Å outwards and 0.2 Å inwards. At a charge of −1, its nearest Sn (at first 2.49 Å away) moves about 0.6 Å inwards, and its 2 nearest Na (at first 2.71 Å away) move about 0.35 Å inwards.", "Formation energy, not settled: 0.58 eV with the Fermi level in mid-gap (−1.08 eV at the valence-band top and 1.62 eV at the conduction-band bottom), under the conditions of growth that favour the defect most, with a chemical potential, counted from the element at 0 K, of −1.44 eV for Cl, in equilibrium with elemental Ge and solid GeCl₄ from the Materials Project. Where the energy is below zero, the defect would form until it had moved the Fermi level. These energies put the crystal 55 meV per atom above its competing phases of other formulas, so it is taken as level with them, which narrows the chemical potentials' range or fixes them.", "At a charge of 0 the defect can capture a hole from the valence-band top, which frees 2.71 eV. Its luminescence isn't settled, since its levels aren't, so these numbers are only for information. The atoms then move, by 16.6 amu^½ Å in mass-weighted distance, and give 1.66 eV to phonons, so the emission peaks at 1.05 eV. Of that relaxation, 0.49 eV is the correction for the cell's size, mostly for the ions' polarisation beyond it. The motion and its forces are only those within the cell. By the forces that set off that motion, the phonons' mean energy is 14 meV, and so the Huang–Rhys factor is 115. That makes the band 0.36 eV wide at half its height in the cold, and 0.70 eV at 300 K. The two states' parabolas cross 0.16 eV up, which is the classical barrier to capture without light. Any error in HSE06's gap passes into these energies.", "At a charge of 0 at least one starting structure didn't settle, or rearranged the whole cell, and is left out. It didn't settle on every site, so a lower one may have been missed. Not every starting structure settled in the search for a distortion that traps an electron at a charge of +1, so a lower state at a charge of 0 may have been missed. (0/−1) lies inside r²SCAN+rVV10's own conduction band, and is in the gap only if it really stays put while that edge moves to HSE06's.", "These further numbers aren't settled. Another state at a charge of 0 isn't counted, since the whole cell rearranged. If it is counted, then by r²SCAN+rVV10's own states, at +1, 0 and −1, (+1/0) lies 1.06 eV below the conduction-band bottom. A rearranged cell's energy may include the 0.12 eV that the perfect supercell gains too."]}, "run_times": {"this_property": ["Our DFT code, r²SCAN single point (16 atoms, 3×3×3 k-mesh): 10 s on 4 vCPUs (Intel Xeon).", "Our DFT code, r²SCAN single point (16 atoms, 100 k-points): 6 s on 16 vCPUs (AMD EPYC).", "Our DFT code, r²SCAN single point with band energies (16 atoms, 3×3×3 k-mesh, bands at 45 k-points): 13 s on 16 vCPUs (Intel Xeon).", "Our DFT code, r²SCAN single point with band energies, 2 runs (16 atoms): 10 s (3×3×3 k-mesh, bands at 16 k-points) and 20 s (45 k-points, bands at 4 k-points) on 4 vCPUs.", "Our DFT code, HSE06 single point with band energies (16 atoms, 3×3×3 k-mesh, bands at 2 k-points): 4.2 min on 16 vCPUs (Intel Xeon).", "Our DFT code, r²SCAN DFPT Γ-point phonons, permittivity and Born charges with their ground state (16 atoms, 36 k-points, further k-points of its own for the field's response): 64 s on 16 vCPUs (Intel Xeon).", "pydefect, finite-size charge corrections, 12 runs: 2 to 4 s each on 4 vCPUs (Intel Xeon), summing to 35 s.", "Its runs, timed or not, include those on the perfect crystal, and any on an element, but not those behind its hull of competing phases."]}}